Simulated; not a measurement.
{"formula": "K2NaAlP2", "space_group": "Ibam", "property": "spin–orbit splittings at the band edges", "method": {"name": "r²SCAN with spin–orbit coupling", "program": "dft", "known_error": "In our tests on 11 semiconductors with no atom heavier than tellurium, r²SCAN's split-off energies were typically 5% under the measured ones (in Carrier and Wei, arXiv:cond-mat/0403409), while its gaps are usually too narrow, and its spin splittings have had only one test against measurement (Sakano et al., arXiv:1205.3005)."}, "notes": ["The bands, and so the gap, were made self-consistent with spin–orbit coupling, with no atom moved.", "The crystal has an inversion, which with time reversal keeps every level twofold, so no band's spins are split.", "Coordinates of k are in the reciprocal axes of the conventional cell.", "The remaining notes are on the crystal's structure and ground state.", "The gap in r²SCAN+rVV10 is typically 20 to 30% too narrow, by our tests."], "values": {"r²SCAN_gap_without_the_coupling_eV": 2.18, "r²SCAN_gap_with_the_coupling_eV": 2.18, "valence_top_at": "near k = (0.5, 0, 0)", "conduction_bottom_at": "near k = (0, 1, 0.34)", "valence_spin_splitting_meV": 0, "valence_spin_splitting_coefficient_α_eV_Å": 0, "conduction_spin_splitting_meV": 0, "conduction_spin_splitting_coefficient_α_eV_Å": 0}, "structure": {"cell": {"a": 6.558, "b": 14.485, "c": 6.253}, "sites": [["K", "8j", 0.2361, 0.1764, 0], ["Na", "4a", 0, 0, 0.25], ["Al", "4b", 0.5, 0, 0.25], ["P", "8j", 0.1989, 0.4079, 0]], "relaxed_in": "r²SCAN+rVV10", "starting_structure": "a calculated one from the Materials Project"}, "ground_state": {"method": "r²SCAN+rVV10", "program": "dft", "energy_above_hull_meV_per_atom": 0, "magnetic_order": "none"}, "notes_on_the_results": {"notes": ["Without the coupling, neither edge is a threefold level that lies clear of the other bands, so no split-off energy is given."]}, "run_times": {"this_property": ["r²SCAN single point, 2 runs (12 atoms): 6 s (32 k-points) and 9 s (128 k-points) on 4 vCPUs (AMD EPYC).", "r²SCAN single point with band energies, 3 runs (12 atoms, 32 k-points): from 5 s (bands at 7 k-points) to 9 s (bands at 60 k-points) on 4 vCPUs (AMD EPYC), summing to 20 s.", "r²SCAN+SOC single point with band energies (12 atoms, 32 k-points, with a search for the band edges over many further k-points): 13 s on 16 vCPUs (AMD EPYC).", "Together these used 5.8 vCPU-minutes."]}}